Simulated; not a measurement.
{"material": "AlN with Sc on 8.33% of the cation sites, as a (0001) film at +3% biaxial strain", "series": ["AlN with 4 Sc on cation sites, in a cell of 48 formula units, as a film: the strain changes", "AlN with 4 X on cation sites, in a cell of 48 formula units, as a film at +3% strain: the element X changes", "AlN with n Sc on cation sites, in a cell of 48 formula units, as a film at +3% strain: the number n changes"], "method": "Plane-wave PAW DFT in our DFT code, with static nuclei, in a neutral periodic cell of 48 formula units, Al44Sc4N48. Structures were searched with the learned potential PET-MAD, which also proposed the steps, and relaxed on r²SCAN+rVV10's forces at the k-point (¼, ¼, ¼). Values in r²SCAN, PBEsol and LDA are each relaxed again in that functional, on its own lattice, and HSE06's are single points on the r²SCAN+rVV10 structures. Energies, gaps and charges are taken on four k-points that include Γ, after a search for lower electronic states, which also tries spin in the main method, and in the others if the gap is narrow. A gap is between the last filled and the first empty level there, a defect's included. The smooth cutoff is centred at 570 eV, or 510 eV in HSE06. The film is a bulk cell with no surfaces, whose plane is held at this strain from the same composition's stress-free wurtzite phase (positive is tensile). Its height is free. The cations are in one fixed quasi-random arrangement. Coordinations are Hoppe's effective ones, with their weighted bond lengths. The dopants' and vacancies' sites aren't searched again in the reversed state, so it can differ in energy. Uniform reversal is a climbing elastic band on which the columns of atoms along c are held in step. The atoms are otherwise free. A barrier is its top over the starting state. That top wasn't tested for a second unstable direction, so a lower way may lie beside it. The polarisation is half the charge that a reversal moves along c, by Berry phases. Those phases, and the images' and the reversed state's energies, are at (¼, ¼, ¼). The steepest slope is the field along c at which the band's own path would run downhill throughout. Nothing is relaxed in a field, so it only estimates the intrinsic coercive field. Real films switch by nuclei and moving walls, at lower fields. The free path holds no atoms, and its barrier depends on the cell's size. It was searched with PET-MAD, on which its way between the saddles rests. The other methods have only the saddle that is highest in the main one.", "known_errors": ["The checks against measurements give mean differences, for r²SCAN+rVV10 unless another method is named. Our marks were set beforehand. A value's is in brackets, and changes between compositions or stresses have to be within 50% of their size, with 80% going the right way.", "The polarisation, against the remanent one of AlScN, AlBN, AlYN, AlGdN, GaScN and ZnMgO films: 7% off on 15 values (mark 10%); the changes are 37% off; 6 of 6 go the right way. This met our marks.", "The steepest slope of a uniform reversal's energy against its polarisation, in stress-free cells, against alloy films' coercive fields: 4.0 times as large on 9 values (mark 50%). This missed our marks. In clamped AlScN it's 6 times. Films switch by nuclei and moving walls.", "That slope's relative changes, against those of coercive fields: the changes are 39% off; 12 of 14 go the right way. This met our marks.", "Barriers have no measured values. Other dopants weren't checked, nor the effects of vacancies.", "VASP's r²SCAN+rVV10 differs by 1% on 6 barriers (of 228 meV per formula unit on average).", "In undoped crystals, on 24 barriers (of 409 meV per formula unit on average), the differences from the RPA are 3% for r²SCAN+rVV10, 4% for r²SCAN, 8% for PBEsol, 4% for LDA and 2% for HSE06.", "The free path is searched twice, the second time harder, and the lower sound one is kept. ", "Our DFT code warns that the Berry phases' mesh is coarse, but 2×2×4 k-points changed 7 polarisations by 0.2% at most.", "Another quasi-random arrangement of the dopants changed 12 uniform barriers by 4% on average, and 19 meV per formula unit at most."], "starting_state": {"r²SCAN+rVV10": {"a_A": 3.236, "c_A": 4.87, "c_over_a": 1.505, "mean_u": 0.3949, "least_and_most_buckling_of_a_column_A": [0.4, 0.54], "volume_per_cation_site_A3": 22.08, "by_element": {"Al": {"coordination": 4.0, "bond_A": 1.92, "bader_charge_e": 2.5}, "Sc": {"coordination": 4.1, "bond_A": 2.092, "bader_charge_e": 1.91}, "N": {"coordination": 3.9, "bond_A": 1.929, "bader_charge_e": -2.44}}, "mean_stress_in_the_plane_GPa": 11.6}, "gap_eV": {"r²SCAN+rVV10": 4.12, "HSE06": 4.85}}, "uniform_reversal": {"by the layered hexagonal structure": {"motion": "Each buckled layer flattens, and buckles the other way.", "barrier_meV_per_formula_unit": {"r²SCAN+rVV10": 168.9, "r²SCAN": 177.8, "PBEsol": 136.8, "LDA": 133.1, "HSE06": 168.6}, "polarisation_uC_per_cm2": {"r²SCAN+rVV10": 113.8, "r²SCAN": 114.1, "PBEsol": 111.6, "LDA": 112.9}, "steepest_slope_as_a_field_there_and_back_MV_per_cm": {"r²SCAN+rVV10": [20.3, 20.3], "r²SCAN": [21.0, 21.0], "PBEsol": [16.9, 16.9], "LDA": [17.0, 17.0]}, "reversed_state's_energy_meV_per_formula_unit": {"r²SCAN+rVV10": 0.0, "r²SCAN": 0.0, "PBEsol": 0.0, "LDA": 0.0}, "r²SCAN+rVV10": {"anions'_mean_travel_against_the_cations_A": 1.024, "effective_charge_of_an_anion_over_that_travel_e": -3.06, "images": {"charge_switched_uC_per_cm2": [0.0, 8.2, 18.8, 33.3, 51.6, 78.6, 113.9, 149.5, 176.0, 194.2, 208.8, 219.3, 227.6], "energy_meV_per_formula_unit": [0.0, 10.3, 37.3, 77.5, 119.0, 155.8, 169.0, 155.4, 119.0, 77.6, 37.3, 10.4, 0.0], "largest_force_left_eV_per_A": 0.04}}, "top": {"r²SCAN+rVV10": {"a_A": 3.236, "c_A": 4.276, "c_over_a": 1.321, "mean_u": 0.5001, "least_and_most_buckling_of_a_column_A": [0.0, 0.0], "volume_per_cation_site_A3": 19.39, "by_element": {"Al": {"coordination": 4.2, "bond_A": 1.904, "bader_charge_e": 2.53}, "Sc": {"coordination": 4.7, "bond_A": 2.058, "bader_charge_e": 1.86}, "N": {"coordination": 4.2, "bond_A": 1.914, "bader_charge_e": -2.47}}, "mean_stress_in_the_plane_GPa": -13.7}, "gap_eV": {"r²SCAN+rVV10": 3.06, "HSE06": 3.96}}}}, "lowest_free_path_found": {"search": "PET-MAD relaxed 10 paths, towards 1 reversed state. The one that was kept, by its r²SCAN+rVV10 top, began as the route by the layered hexagonal structure, taken by single columns. It has 21 high summits in PET-MAD, of which r²SCAN+rVV10 refined 1.", "barrier_meV_per_formula_unit": {"r²SCAN+rVV10": 70.5, "r²SCAN": 68.6, "PBEsol": 66.9, "LDA": 69.0, "HSE06": 68.4}, "r²SCAN+rVV10": {"barrier_eV_per_cell": 3.38, "barrier_over_the_lowest_uniform_one": 0.42, "columns_at_the_top": {"under a fifth of the way": 15, "on their way": 1, "over four fifths of the way": 8}}, "top": {"r²SCAN+rVV10": {"a_A": 3.236, "c_A": 4.886, "c_over_a": 1.51, "mean_u": 0.466, "least_and_most_buckling_of_a_column_A": [-0.55, 0.55], "volume_per_cation_site_A3": 22.16, "by_element": {"Al": {"coordination": 3.9, "bond_A": 1.912, "bader_charge_e": 2.5}, "Sc": {"coordination": 4.1, "bond_A": 2.095, "bader_charge_e": 1.91}, "N": {"coordination": 3.9, "bond_A": 1.921, "bader_charge_e": -2.45}}, "mean_stress_in_the_plane_GPa": 9.4}, "gap_eV": {"r²SCAN+rVV10": 3.83, "HSE06": 4.53}}}, "changes": {"from": "AlN with Sc on 8.33% of the cation sites, as a (0001) film at 0% biaxial strain", "the barrier to uniform reversal by the layered hexagonal structure, in meV per formula unit": {"r²SCAN+rVV10": -210.2, "r²SCAN": -207.5, "PBEsol": -202.0, "LDA": -210.1, "HSE06": -207.3, "methods_agree_on_the_sign": "yes"}, "the barrier on the lowest free path found, in meV per formula unit": {"r²SCAN+rVV10": -13.0, "r²SCAN": -11.3, "PBEsol": -14.7, "LDA": -16.0, "HSE06": -12.0, "methods_agree_on_the_sign": "yes"}, "the polarisation that reverses by the layered hexagonal structure, in μC/cm²": {"r²SCAN+rVV10": -15.5, "r²SCAN": -15.1, "PBEsol": -16.6, "LDA": -17.2, "methods_agree_on_the_sign": "yes"}}, "r²SCAN+rVV10_structure_at_the_top_by_the_layered_hexagonal_structure": {"cell_A": [[9.708, 0.0, 0.0], [0.0, 11.21, 0.0], [0.0, 0.0, 8.552]], "fractional_positions": {"Al": "0.9995 0.0015 0.9738; 0.1656 0.2505 0.9737; 0.0008 0.1670 0.2223; 0.1635 0.4164 0.2199; 0.9960 0.0013 0.4736; 0.1626 0.2507 0.4735; 0.9999 0.1670 0.7251; 0.1621 0.4166 0.7268; 0.9989 0.5000 0.9737; 0.1646 0.7504 0.9731; 0.0020 0.6661 0.2222; 0.1631 0.9160 0.2201; 0.9952 0.4997 0.4736; 0.1612 0.7509 0.4742; 0.9998 0.6655 0.7252; 0.1624 0.9164 0.7272; 0.3318 0.9997 0.9737; 0.5008 0.2459 0.9764; 0.3311 0.1681 0.2202; 0.5010 0.4124 0.2213; 0.5037 0.2467 0.4713; 0.3308 0.1654 0.7273; 0.3313 0.5015 0.9749; 0.4991 0.7516 0.9704; 0.3301 0.6706 0.2197; 0.5001 0.9197 0.2198; 0.5022 0.7521 0.4772; 0.3304 0.6718 0.7271; 0.5022 0.9177 0.7276; 0.6684 0.9995 0.9738; 0.8338 0.2488 0.9740; 0.6684 0.1651 0.2224; 0.8358 0.4122 0.2221; 0.6715 0.9993 0.4737; 0.8337 0.2489 0.4734; 0.6696 0.1625 0.7251; 0.8372 0.4149 0.7255; 0.6701 0.4989 0.9740; 0.8362 0.7517 0.9712; 0.8362 0.9195 0.2221; 0.6725 0.4984 0.4740; 0.8363 0.7519 0.4765; 0.6699 0.6692 0.7250; 0.8352 0.9174 0.7254", "Sc": "0.3319 0.9992 0.4737; 0.5024 0.4141 0.7267; 0.3306 0.5022 0.4710; 0.6675 0.6675 0.2233", "N": "0.0003 0.0028 0.2212; 0.1654 0.2506 0.2214; 0.9994 0.1658 0.4748; 0.1526 0.4125 0.4717; 0.9993 0.0018 0.7263; 0.1659 0.2506 0.7260; 0.0000 0.1673 0.9727; 0.1652 0.4167 0.9754; 0.9981 0.5005 0.2213; 0.1646 0.7501 0.2212; 0.9991 0.6642 0.4753; 0.1517 0.9124 0.4728; 0.9991 0.4999 0.7261; 0.1634 0.7516 0.7263; 0.9996 0.6658 0.9723; 0.1646 0.9166 0.9747; 0.3312 0.0009 0.2173; 0.5001 0.2458 0.2214; 0.3318 0.1788 0.4734; 0.5121 0.4110 0.4686; 0.3309 0.9980 0.7302; 0.5013 0.2351 0.7260; 0.3316 0.1669 0.9741; 0.5000 0.4151 0.9793; 0.3329 0.5013 0.2170; 0.4892 0.7570 0.2213; 0.3321 0.6815 0.4745; 0.5132 0.9140 0.4754; 0.3218 0.5064 0.7293; 0.5004 0.7506 0.7265; 0.3324 0.6688 0.9728; 0.5005 0.9184 0.9720; 0.6681 0.9992 0.2211; 0.8348 0.2474 0.2239; 0.6691 0.1641 0.4723; 0.8344 0.4141 0.4736; 0.6695 0.9982 0.7265; 0.8330 0.2490 0.7237; 0.6687 0.1656 0.9754; 0.8351 0.4141 0.9740; 0.6690 0.4883 0.2211; 0.8461 0.7568 0.2243; 0.6683 0.6660 0.4800; 0.8343 0.9172 0.4742; 0.6801 0.5051 0.7267; 0.8362 0.7523 0.7235; 0.6680 0.6678 0.9681; 0.8346 0.9172 0.9735"}}, "run_times": ["one route's r²SCAN+rVV10 relaxations and elastic bands in our DFT code, with starts and steps from PET-MAD (96 atoms): 500 s on 8 vCPUs (AMD EPYC).", "a search for paths with PET-MAD, and its r²SCAN+rVV10 saddles in our DFT code, 2 runs (96 atoms): 2,450 to 3,922 s each on 16 vCPUs (AMD EPYC).", "r²SCAN+rVV10 single points in our DFT code, with a search for lower electronic states and Bader charges (96 atoms): 168 s on 16 vCPUs (AMD EPYC).", "the phases, bands and saddle relaxed again in r²SCAN, in our DFT code, with steps from PET-MAD (96 atoms): 385 s on 8 vCPUs (AMD EPYC).", "r²SCAN single points in our DFT code, with a search for lower electronic states (96 atoms): 83 s on 16 vCPUs (AMD EPYC).", "the phases, bands and saddle relaxed again in PBEsol, in our DFT code, with steps from PET-MAD (96 atoms): 274 s on 8 vCPUs (AMD EPYC).", "PBEsol single points in our DFT code, with a search for lower electronic states (96 atoms): 21 s on 16 vCPUs (AMD EPYC).", "the phases, bands and saddle relaxed again in LDA, in our DFT code, with steps from PET-MAD (96 atoms): 268 s on 8 vCPUs (AMD EPYC).", "LDA single points in our DFT code, with a search for lower electronic states (96 atoms): 24 s on 16 vCPUs (AMD EPYC).", "HSE06 single points in our DFT code, with a search for lower electronic states (96 atoms): 22 s on one H200.", "r²SCAN+rVV10 single points in our DFT code, with a search for lower electronic states and Berry phases (96 atoms): 218 s on 16 vCPUs (AMD EPYC).", "r²SCAN single points in our DFT code, with a search for lower electronic states and Berry phases (96 atoms): 175 s on 16 vCPUs (AMD EPYC).", "PBEsol single points in our DFT code, with a search for lower electronic states and Berry phases (96 atoms): 54 s on 16 vCPUs (AMD EPYC).", "LDA single points in our DFT code, with a search for lower electronic states and Berry phases (96 atoms): 41 s on 16 vCPUs (AMD EPYC)."]}